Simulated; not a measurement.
{"formula": "Ba8IrF2", "space_group": "C2/m", "property": "relaxed structure and formation energy", "method": {"name": "r²SCAN+rVV10", "program": "our DFT code", "known_error": "On crystals of molecules or chains in our tests, it missed measured formation enthalpies by 0.07 eV per atom and volumes by 3% on average. Its competing phases and elements may have used any of our builds. Put on one zero, their energies agreed within 0.13 meV per atom in nine of ten, but about one magnetic run in fifty ended in another state."}, "notes": ["A learned potential took the relaxation's first steps, and DFT finished it. No distortion of lower symmetry was looked for, except any that an order of spins or orbitals brings, so the crystal may be unstable against one.", "The values with spin–orbit coupling rest on a further run, with no atom moved and the spins started along c. All the others leave it out. In our tests on six compounds, our DFT code and VASP differed by 0.01 eV per atom on average in the coupling's effect on the formation energy.", "The hull is built from a list of measured and predicted phases of these elements, in the same method. Most of those were relaxed by a learned potential and then loosely by DFT, which in a few left the potential's cell as it was.", "In our tests the cohesive energies of 22 transition metals missed by 0.4 eV per atom on average, and a compound carries its elements' errors in proportion.", "The states at the Fermi level are averaged over about 0.1 eV.", "A label such as Ba1 counts that element's sites, in the structure's order.", "The formation energy is relative to bcc Ba, fcc Ir and F₂ molecules.", "Our list of phases has no other structure of this formula, so none was compared.", "r²SCAN+rVV10 can give a metal moments that are too large, or that the real one lacks, and can choose the wrong order."], "caution": "Some of these results are doubtful; see the notes after them.", "values": {"formation_energy_eV_per_atom": -1.198, "energy_above_hull_meV_per_atom": 54, "cohesive_energy_eV_per_atom": 3.67, "band_gap_eV": 0.0, "states_at_fermi_level_per_eV_per_atom": 0.72, "unenhanced_sommerfeld_coefficient_mJ_per_K2_per_mol_of_atoms": 1.71, "density_g_per_cm3": 4.15, "volume_Å3_per_atom": 48.33, "magnetic_order": "ferromagnetic", "kind_of_order_is_decided_in_this_method": false, "net_moment_μB_per_formula_unit": 1.43, "formation_energy_with_spin_orbit_eV_per_atom": -1.187, "band_gap_with_spin_orbit_eV": 0.0, "states_at_fermi_level_with_spin_orbit_per_eV_per_atom": 0.71, "dimensions_of_bonding": 1, "is_polar": false, "nearest_neighbours_Å": {"Ba–F": 2.55, "Ba–Ir": 3.02}, "neighbours": {"Ba1": "1 F at 2.71 Å and 1 Ir at 3.07 Å (F–Ba–Ir 140°)", "Ba2": "1 F at 2.55 Å", "Ba3": "1 F at 2.65 Å and 1 Ir at 3.02 Å (F–Ba–Ir 85°)", "Ir": "6 Ba (4 at 3.02 and 2 at 3.07 Å) [octahedron, angles 86 to 94°]", "F": "4 Ba (1 at 2.55, 2 at 2.65 and 1 at 2.71 Å) [FBa₄ tetrahedron, angles 102 to 114°]"}, "lowest_mixture_of_other_formulas": [{"formula": "Ba6Ir", "space_group": "Pnma", "share_of_atoms": 0.636, "formation_energy_eV_per_atom": -0.159, "structure_is_from": "Alexandria"}, {"formula": "BaF2", "space_group": "Fm-3m", "share_of_atoms": 0.273, "formation_energy_eV_per_atom": -4.222, "structure_is_from": "the Materials Project"}, {"formula": "Ba", "share_of_atoms": 0.091}], "energy_above_that_mixture_meV_per_atom": 54}, "structure": {"cell": {"a": 15.262, "b": 9.471, "c": 7.358, "beta": 91.4}, "sites": [["Ba", "4i", 0.1525, 0, 0.279], ["Ba", "4i", 0.3452, 0, 0.7202], ["Ba", "8j", 0.0953, 0.2179, 0.7792], ["Ir", "2a", 0, 0, 0], ["F", "4i", 0.1815, 0, 0.644]], "relaxed_in": "r²SCAN+rVV10", "before_relaxation": {"source": "a calculated one from the Alexandria database", "space_group": "C2/m", "cell": {"a": 15.221, "b": 9.526, "c": 7.522, "beta": 91.33}, "sites": [["Ba", "4i", 0.1552, 0, 0.2728], ["Ba", "4i", 0.3508, 0, 0.7258], ["Ba", "8j", 0.0966, 0.2195, 0.7799], ["Ir", "2a", 0, 0, 0], ["F", "4i", 0.1856, 0, 0.6353]]}}, "notes_on_the_results": {"notes": ["A rougher run with slight opposed spins ended close enough in energy to parallel spins that those may not be the lowest, so the kind of order isn't decided.", "The strongest bonds, judged by their lengths, form chains, and the shortest contact between those is Ba–Ba at 4.62 Å."]}, "run_times": {"relaxation_and_ground_state": ["The learned potential PET-MAD, first guess at the structure, which DFT may not use (11 atoms): 12 s on 4 vCPUs (AMD EPYC).", "Our DFT code, r²SCAN+rVV10 single point (11 atoms, 24 k-points, spin-polarised): 36 s on 4 vCPUs (AMD EPYC).", "Our DFT code, r²SCAN+rVV10 single point, 9 runs (11 atoms, 90 k-points, light settings): from 11 s to 52 s (spin-polarised) on 16 vCPUs (AMD EPYC), summing to 4.5 min.", "Our DFT code, r²SCAN+rVV10 relaxation, 5 runs (11 atoms): from 11 s (80 k-points, 2 steps) to 1.9 min (72 k-points, spin-polarised, 9 steps) on 16 vCPUs (AMD EPYC), summing to 3.8 min.", "Our DFT code, r²SCAN+rVV10 single point with band energies (11 atoms, 192 k-points, bands at 139 k-points, spin-polarised): 76 s on 16 vCPUs (AMD EPYC).", "Our DFT code, r²SCAN+rVV10 single point with density of states (11 atoms, 36 k-points, 288-point k-mesh for the density of states, spin-polarised): 40 s on 16 vCPUs (AMD EPYC).", "Our DFT code, r²SCAN+rVV10+SOC single point with density of states (11 atoms, 36 k-points, 288-point k-mesh for the density of states): 2.0 min on 16 vCPUs (AMD EPYC).", "Together these used 3.3 vCPU-hours."]}}